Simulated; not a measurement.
{"material": "amorphous Sc₀.₈Ho₀.₂O₁.₀₉N₀.₂₇ on monolayer WSe₂", "family": "amorphous insulators on monolayer channels", "design": {"channel": "WSe2", "host": "Sc", "guest": "Ho", "share": 0.2, "nitrogen": 0.2}, "what": "one periodic stack of amorphous Sc₀.₈Ho₀.₂O₁.₀₉N₀.₂₇ and monolayer WSe₂, with two interfaces", "formula": "Ho11Sc43W12H8N16O61Se24", "method": "A stack is periodic, with one perfect trigonal prismatic sheet of 12 formula units between the two faces of a film of the insulator. The film was melted and quenched alone by the learned potential PET-MAD, with every mass set to 25 u, and four hydrogens on each face, which extra anions balance (two H₂O in an oxide). Restraints kept it within 21 Å, the anions apart, and each hydrogen on an anion near its face. That potential, with D3's dispersion, laid the sheet on the film and set the stack's height. Then r²SCAN+rVV10 relaxed its atoms for up to about eight steps at Γ, and r²SCAN at one other k-point lined up the sheet and the film's middle by the potentials at their atoms. The insulator's edges are medians over 6 cells of the glass alone, which PET-MAD quenched and r²SCAN relaxed. They are from PBE0 with 1/ε∞ of exact exchange, in one snapshot of PET-MAD's zero-point and 300 K vibrations. The sheet is cut from the 2H crystal, as r²SCAN+rVV10 relaxes that. Its edges are the free sheet's in HSE06, each moved as spin–orbit coupling moves r²SCAN's. The code is our DFT code, but for the crystal, the spin–orbit shifts and the glass's ε∞, which are VASP's.", "check_against_measurements": {"summary": "This method failed its check, against 20 barriers for holes by photoemission on MoS₂ and WS₂ of one or more layers. A change of insulator was 1.31 eV off (root mean square), where 0.5 was allowed and predicting no change gives 1.28. The values were 1.0 eV off, and the worst, one each of TiO₂ and ZnO, 2.5 eV. Three changes of channel on silica were 0.95 eV off, against 0.57. Six conduction edges by internal photoemission were from 0.4 eV too low to 1.4 eV too high. These figures are from before hydrogen was tethered to the anions in the melt. The channel's gap, which the barrier for electrons subtracts, is unchecked, as are the density, the permittivity and the bonds.", "properties": {}}, "known_limit": "Where our DFT code holds a lanthanide's 4f shell in the core, it uses pslibrary's PAW files with an added f projector. That projector was set by agreement with VASP, so a repeat in VASP isn't wholly independent.", "caveats": ["The barriers rest on the dipoles of the film's faces, which the potential and the assumed amount of hydrogen set, and the standard errors leave that out. The potential feels no long-range field, and nothing keeps a film unpolarised. So a stack's barriers are for the film's middle, between faces whose own can differ by 2 eV. An insulator that is grown on a sheet may meet it quite differently, and its screening of the sheet's gap isn't included.", "A stack has a gap if r²SCAN gives it over 0.3 eV at its one k-point. The others are averaged in, and the mean is unsound if they are the majority.", "The learned potential treated Ho as Y. DFT has Ho with its 4f shell in the core, so the edges leave out any 4f levels.", "By our own rule, a cell is partly crystallised if its cations' strongest Bragg peak is over half a perfect crystal's. Glassy ones have 0.15 to 0.4 of it, and some lie between.", "The hybrid's gaps of these glasses can miss those of real films by about 2 eV either way. Silica's is 9.9 eV against a measured 8.9 (Afanas'ev and Stesmans, 2000).", "The quick quench leaves defects in some films, such as molecules of water, or silicon with under four anions."], "this_stack": {"electron_barrier_ev": 2.273, "hole_barrier_ev": 0.408, "r2scan_gap_at_one_k_point_ev": 0.804}, "mean_of_all_stacks": {"electron_barrier_ev": 2.282, "hole_barrier_ev": 0.401, "percent_with_a_gap": 100.0}, "partly_crystallised": false, "strongest_bragg_peak_of_the_cations": 0.309, "closest_pair_across_without_hydrogen": {"atoms": "Se–O", "angstrom": 2.66}, "hydrogens_on_no_anion": 0, "oxygens_with_two_or_more_hydrogens": 0, "quench_ps": 14.7, "structure_from_learned_potential": {"lattice_angstrom": [[11.424, 0.0, 0.0], [-5.712, 9.894, 0.0], [0.0, 0.0, 23.963]], "sites_fractional": [["W", 0.1491, 0.6505, 0.0545], ["Se", 0.817, 0.3141, 0.9849], ["Se", 0.8191, 0.3144, 0.1223], ["W", 0.3105, 0.9771, 0.0543], ["Se", 0.9824, 0.6484, 0.9845], ["Se", 0.9821, 0.6487, 0.124], ["W", 0.1475, 0.1464, 0.0549], ["Se", 0.8159, 0.8154, 0.9841], ["Se", 0.8156, 0.8148, 0.1239], ["W", 0.3168, 0.4834, 0.0548], ["Se", 0.9836, 0.1467, 0.9844], ["Se", 0.9818, 0.1482, 0.1243], ["W", 0.4813, 0.8142, 0.0546], ["Se", 0.15, 0.484, 0.9859], ["Se", 0.1471, 0.4816, 0.1228], ["W", 0.4818, 0.3145, 0.0553], ["Se", 0.1474, 0.9812, 0.9845], ["Se", 0.1469, 0.9797, 0.1244], ["W", 0.6491, 0.6502, 0.054], ["Se", 0.316, 0.3141, 0.9865], ["Se", 0.3143, 0.3157, 0.1244], ["W", 0.8167, 0.9814, 0.0545], ["Se", 0.4814, 0.6474, 0.9848], ["Se", 0.4837, 0.6498, 0.124], ["W", 0.6494, 0.1477, 0.0545], ["Se", 0.3155, 0.8143, 0.9842], ["Se", 0.3154, 0.8146, 0.1245], ["W", 0.8178, 0.4821, 0.0543], ["Se", 0.4784, 0.1455, 0.9864], ["Se", 0.4786, 0.1428, 0.1225], ["W", 0.9816, 0.8146, 0.0541], ["Se", 0.6481, 0.4803, 0.9857], ["Se", 0.6515, 0.4846, 0.1229], ["W", 0.9841, 0.3133, 0.0533], ["Se", 0.6489, 0.9805, 0.9858], ["Se", 0.6494, 0.9821, 0.1242], ["O", 0.618, 0.0038, 0.4512], ["O", 0.3053, 0.6976, 0.7378], ["Ho", 0.6515, 0.0725, 0.8614], ["O", 0.0067, 0.916, 0.5384], ["Sc", 0.6335, 0.9308, 0.371], ["O", 0.6092, 0.3079, 0.7627], ["O", 0.2935, 0.1832, 0.2585], ["O", 0.999, 0.5163, 0.8442], ["N", 0.7204, 0.8952, 0.7221], ["N", 0.1966, 0.0604, 0.8313], ["Sc", 0.4316, 0.5779, 0.4446], ["O", 0.9508, 0.5225, 0.2604], ["Sc", 0.2143, 0.268, 0.4191], ["N", 0.8381, 0.6467, 0.4941], ["Ho", 0.714, 0.7902, 0.8026], ["Ho", 0.2683, 0.8057, 0.3726], ["O", 0.4898, 0.3121, 0.6276], ["N", 0.7293, 0.1315, 0.3372], ["Sc", 0.7951, 0.063, 0.6232], ["O", 0.1819, 0.1718, 0.493], ["Sc", 0.1024, 0.9691, 0.7552], ["Sc", 0.1327, 0.4791, 0.4186], ["O", 0.3744, 0.2604, 0.3868], ["Sc", 0.9208, 0.1614, 0.3589], ["O", 0.4282, 0.0282, 0.385], ["O", 0.6933, 0.589, 0.7074], ["O", 0.1598, 0.4487, 0.7795], ["Sc", 0.785, 0.4013, 0.8119], ["O", 0.4998, 0.052, 0.6555], ["N", 0.9808, 0.2349, 0.4399], ["O", 0.9239, 0.8288, 0.637], ["Sc", 0.5666, 0.4641, 0.7785], ["O", 0.2612, 0.5648, 0.5667], ["Sc", 0.0925, 0.2877, 0.712], ["N", 0.5258, 0.0315, 0.7863], ["Sc", 0.9988, 0.9282, 0.3476], ["Ho", 0.8051, 0.2276, 0.4928], ["Sc", 0.1053, 0.5898, 0.7555], ["O", 0.7568, 0.9735, 0.8408], ["O", 0.66, 0.2904, 0.21], ["O", 0.1132, 0.4786, 0.6775], ["Sc", 0.6189, 0.1963, 0.3758], ["Sc", 0.0583, 0.7607, 0.6398], ["Sc", 0.606, 0.8823, 0.5252], ["Sc", 0.3633, 0.5563, 0.7428], ["Sc", 0.803, 0.7727, 0.5569], ["Sc", 0.1106, 0.5111, 0.2839], ["O", 0.8566, 0.7261, 0.3413], ["O", 0.7192, 0.3968, 0.5553], ["O", 0.0064, 0.3089, 0.2907], ["O", 0.5021, 0.4744, 0.2867], ["Sc", 0.442, 0.5299, 0.5792], ["Sc", 0.047, 0.0257, 0.6129], ["N", 0.1546, 0.318, 0.8857], ["Sc", 0.5994, 0.2125, 0.5913], ["O", 0.3061, 0.3496, 0.7329], ["N", 0.1619, 0.9005, 0.3225], ["O", 0.0899, 0.5925, 0.357], ["O", 0.6776, 0.2951, 0.449], ["Sc", 0.8329, 0.0756, 0.7629], ["O", 0.3162, 0.0848, 0.7325], ["O", 0.6861, 0.0964, 0.5632], ["O", 0.0998, 0.7286, 0.5546], ["Sc", 0.2306, 0.2604, 0.8217], ["Sc", 0.5558, 0.4098, 0.3534], ["O", 0.5939, 0.527, 0.4198], ["Sc", 0.3533, 0.9658, 0.5924], ["Sc", 0.3165, 0.2182, 0.6746], ["O", 0.5596, 0.7242, 0.3841], ["Ho", 0.212, 0.3111, 0.2836], ["O", 0.0495, 0.5259, 0.4822], ["O", 0.8208, 0.953, 0.3653], ["O", 0.2619, 0.8026, 0.6411], ["O", 0.1011, 0.1106, 0.6915], ["Sc", 0.9723, 0.0447, 0.4898], ["N", 0.0952, 0.7761, 0.7298], ["Ho", 0.7922, 0.3021, 0.2701], ["O", 0.9156, 0.837, 0.7813], ["Sc", 0.0442, 0.809, 0.486], ["Sc", 0.6493, 0.4483, 0.4876], ["O", 0.7107, 0.3134, 0.6597], ["Sc", 0.8802, 0.6642, 0.7462], ["O", 0.5108, 0.6784, 0.514], ["Ho", 0.1158, 0.3407, 0.5466], ["O", 0.7736, 0.88, 0.4904], ["N", 0.2898, 0.5442, 0.25], ["Sc", 0.3255, 0.1101, 0.3317], ["O", 0.4142, 0.8662, 0.5351], ["O", 0.3067, 0.6689, 0.433], ["Sc", 0.9268, 0.5378, 0.5445], ["Sc", 0.6492, 0.7377, 0.6667], ["O", 0.6305, 0.2646, 0.8738], ["Sc", 0.241, 0.6917, 0.5098], ["O", 0.262, 0.3197, 0.6015], ["Sc", 0.6843, 0.4765, 0.6386], ["O", 0.517, 0.6092, 0.7914], ["O", 0.522, 0.2318, 0.3093], ["N", 0.4409, 0.122, 0.5341], ["N", 0.9557, 0.1174, 0.5704], ["Ho", 0.4971, 0.3141, 0.227], ["Ho", 0.4269, 0.1515, 0.8165], ["Ho", 0.7586, 0.745, 0.4193], ["O", 0.8175, 0.2355, 0.8147], ["O", 0.7489, 0.4165, 0.3421], ["O", 0.906, 0.5708, 0.6308], ["Sc", 0.9141, 0.5925, 0.3307], ["N", 0.8695, 0.2024, 0.6929], ["O", 0.0315, 0.1888, 0.7861], ["Sc", 0.0256, 0.3386, 0.8378], ["O", 0.6505, 0.6087, 0.5962], ["Sc", 0.3406, 0.2273, 0.5474], ["N", 0.4403, 0.6131, 0.6607], ["Sc", 0.4347, 0.6041, 0.3156], ["O", 0.9989, 0.9112, 0.4277], ["O", 0.4685, 0.4124, 0.5175], ["O", 0.6934, 0.8638, 0.5975], ["Sc", 0.6372, 0.168, 0.7191], ["N", 0.448, 0.8314, 0.3081], ["Sc", 0.2807, 0.6365, 0.6431], ["Ho", 0.3482, 0.9032, 0.7239], ["O", 0.9357, 0.3658, 0.5718], ["O", 0.7512, 0.5605, 0.8141], ["O", 0.9015, 0.4855, 0.7418], ["O", 0.2373, 0.0521, 0.6121], ["Sc", 0.9109, 0.3909, 0.6579], ["O", 0.101, 0.1429, 0.3468], ["N", 0.2768, 0.4538, 0.359], ["O", 0.4298, 0.3392, 0.8329], ["O", 0.2473, 0.4269, 0.47], ["Sc", 0.4358, 0.004, 0.472], ["O", 0.2324, 0.8523, 0.4582], ["H", 0.4876, 0.9287, 0.294], ["H", 0.1611, 0.8877, 0.28], ["H", 0.3217, 0.5729, 0.21], ["H", 0.4105, 0.7789, 0.2715], ["H", 0.0203, 0.5711, 0.8774], ["H", 0.6132, 0.3094, 0.904], ["H", 0.2318, 0.4015, 0.904], ["H", 0.1342, 0.0181, 0.8648]]}, "structure_after_r2scan": {"lattice_angstrom": [[11.424, 0.0, 0.0], [-5.712, 9.894, 0.0], [0.0, 0.0, 23.963]], "sites_fractional": [["W", 0.1409, 0.6399, 0.0534], ["Se", 0.8099, 0.3053, 0.9821], ["Se", 0.8124, 0.3056, 0.1218], ["W", 0.3056, 0.9704, 0.0533], ["Se", 0.9751, 0.6392, 0.9829], ["Se", 0.974, 0.6394, 0.1229], ["W", 0.142, 0.1392, 0.0525], ["Se", 0.8084, 0.8062, 0.9818], ["Se", 0.8075, 0.8062, 0.122], ["W", 0.3089, 0.473, 0.0523], ["Se", 0.9775, 0.1386, 0.9813], ["Se", 0.975, 0.1391, 0.122], ["W", 0.4732, 0.8052, 0.0526], ["Se", 0.1424, 0.4749, 0.9832], ["Se", 0.1397, 0.4708, 0.1217], ["W", 0.4743, 0.3053, 0.0538], ["Se", 0.1411, 0.972, 0.9829], ["Se", 0.1395, 0.9714, 0.1229], ["W", 0.6415, 0.6405, 0.0518], ["Se", 0.309, 0.3052, 0.9831], ["Se", 0.307, 0.3073, 0.123], ["W", 0.8098, 0.9729, 0.052], ["Se", 0.4744, 0.6394, 0.9821], ["Se", 0.4761, 0.6402, 0.1218], ["W", 0.6432, 0.1409, 0.053], ["Se", 0.3065, 0.8052, 0.983], ["Se", 0.3077, 0.805, 0.1233], ["W", 0.8101, 0.4713, 0.0528], ["Se", 0.4719, 0.137, 0.9844], ["Se", 0.474, 0.1362, 0.1225], ["W", 0.9736, 0.8054, 0.0525], ["Se", 0.6413, 0.4712, 0.9834], ["Se", 0.6445, 0.4758, 0.1216], ["W", 0.9764, 0.3044, 0.051], ["Se", 0.6408, 0.9725, 0.9833], ["Se", 0.6423, 0.9726, 0.1219], ["O", 0.6192, 0.0072, 0.4499], ["O", 0.3067, 0.6995, 0.7378], ["Ho", 0.6498, 0.0742, 0.8597], ["O", 0.0081, 0.9206, 0.5393], ["Sc", 0.6351, 0.9314, 0.3715], ["O", 0.6104, 0.3104, 0.762], ["O", 0.2959, 0.1842, 0.2579], ["O", 0.9991, 0.5137, 0.8447], ["N", 0.7269, 0.8915, 0.726], ["N", 0.2015, 0.0652, 0.8312], ["Sc", 0.4347, 0.5799, 0.4462], ["O", 0.9536, 0.5221, 0.2607], ["Sc", 0.214, 0.27, 0.4197], ["N", 0.8401, 0.6512, 0.4947], ["Ho", 0.7182, 0.7907, 0.8047], ["Ho", 0.2694, 0.806, 0.3741], ["O", 0.492, 0.3163, 0.6272], ["N", 0.7305, 0.1321, 0.3368], ["Sc", 0.7989, 0.0724, 0.621], ["O", 0.1836, 0.1753, 0.4932], ["Sc", 0.1037, 0.9711, 0.7554], ["Sc", 0.134, 0.4808, 0.4197], ["O", 0.3743, 0.2645, 0.3838], ["Sc", 0.9226, 0.1624, 0.3588], ["O", 0.4285, 0.03, 0.3845], ["O", 0.6958, 0.5915, 0.7089], ["O", 0.1641, 0.4504, 0.7816], ["Sc", 0.7851, 0.4014, 0.8118], ["O", 0.5018, 0.055, 0.6552], ["N", 0.9837, 0.2383, 0.4396], ["O", 0.9258, 0.833, 0.638], ["Sc", 0.5685, 0.4667, 0.7799], ["O", 0.265, 0.5682, 0.5681], ["Sc", 0.0947, 0.2896, 0.7137], ["N", 0.5281, 0.0327, 0.7853], ["Sc", 0.9987, 0.9294, 0.3485], ["Ho", 0.812, 0.2384, 0.4937], ["Sc", 0.1074, 0.5907, 0.7565], ["O", 0.7534, 0.9717, 0.8427], ["O", 0.662, 0.2929, 0.2088], ["O", 0.1153, 0.4774, 0.6796], ["Sc", 0.6217, 0.1963, 0.3771], ["Sc", 0.0603, 0.7645, 0.6397], ["Sc", 0.6094, 0.8881, 0.5249], ["Sc", 0.3674, 0.5599, 0.7446], ["Sc", 0.8041, 0.7782, 0.5576], ["Sc", 0.1116, 0.5084, 0.2853], ["O", 0.8578, 0.7269, 0.343], ["O", 0.7229, 0.4011, 0.5555], ["O", 0.0079, 0.3074, 0.2909], ["O", 0.5005, 0.4734, 0.2875], ["Sc", 0.4454, 0.535, 0.58], ["Sc", 0.0497, 0.0305, 0.6133], ["N", 0.1602, 0.3257, 0.8891], ["Sc", 0.6009, 0.2171, 0.5909], ["O", 0.3115, 0.3515, 0.7358], ["N", 0.1632, 0.8998, 0.324], ["O", 0.091, 0.5934, 0.3581], ["O", 0.6835, 0.3011, 0.449], ["Sc", 0.8333, 0.0731, 0.7638], ["O", 0.3183, 0.086, 0.7321], ["O", 0.689, 0.1028, 0.5615], ["O", 0.1026, 0.7331, 0.5552], ["Sc", 0.2368, 0.2655, 0.8231], ["Sc", 0.5595, 0.4121, 0.3542], ["O", 0.5969, 0.5297, 0.42], ["Sc", 0.3549, 0.9682, 0.5925], ["Sc", 0.3192, 0.222, 0.6745], ["O", 0.5611, 0.7248, 0.3845], ["Ho", 0.2164, 0.3121, 0.287], ["O", 0.0504, 0.5248, 0.4843], ["O", 0.8213, 0.9527, 0.3654], ["O", 0.2648, 0.8052, 0.6415], ["O", 0.1031, 0.1149, 0.6923], ["Sc", 0.9731, 0.0494, 0.4899], ["N", 0.0993, 0.7791, 0.7302], ["Ho", 0.7916, 0.3055, 0.2718], ["O", 0.9208, 0.8374, 0.7849], ["Sc", 0.0464, 0.8146, 0.4866], ["Sc", 0.6514, 0.452, 0.4884], ["O", 0.713, 0.3164, 0.6595], ["Sc", 0.8832, 0.667, 0.7471], ["O", 0.5157, 0.683, 0.5147], ["Ho", 0.1199, 0.3465, 0.5473], ["O", 0.7751, 0.884, 0.4903], ["N", 0.2891, 0.5414, 0.2499], ["Sc", 0.329, 0.1102, 0.3313], ["O", 0.4164, 0.87, 0.5348], ["O", 0.3087, 0.671, 0.4342], ["Sc", 0.9294, 0.5424, 0.5455], ["Sc", 0.6548, 0.7426, 0.668], ["O", 0.6275, 0.2612, 0.8739], ["Sc", 0.2431, 0.6943, 0.5108], ["O", 0.2614, 0.321, 0.6029], ["Sc", 0.6867, 0.4804, 0.6393], ["O", 0.52, 0.6118, 0.7941], ["O", 0.5271, 0.2344, 0.3085], ["N", 0.4426, 0.126, 0.5336], ["N", 0.9587, 0.1228, 0.5699], ["Ho", 0.4984, 0.3156, 0.2295], ["Ho", 0.428, 0.1529, 0.8131], ["Ho", 0.7604, 0.7476, 0.4199], ["O", 0.8184, 0.2354, 0.8168], ["O", 0.7526, 0.4183, 0.3416], ["O", 0.9087, 0.5746, 0.632], ["Sc", 0.9187, 0.5959, 0.3309], ["N", 0.867, 0.2029, 0.6946], ["O", 0.0337, 0.1908, 0.7881], ["Sc", 0.0261, 0.3383, 0.8381], ["O", 0.6538, 0.6131, 0.5969], ["Sc", 0.3411, 0.2305, 0.5479], ["N", 0.4434, 0.6149, 0.6622], ["Sc", 0.4342, 0.6049, 0.3171], ["O", 0.9982, 0.9138, 0.4285], ["O", 0.4692, 0.4162, 0.5177], ["O", 0.6971, 0.8711, 0.5985], ["Sc", 0.6408, 0.1707, 0.718], ["N", 0.4459, 0.8297, 0.3083], ["Sc", 0.2822, 0.6378, 0.6452], ["Ho", 0.3493, 0.9045, 0.7231], ["O", 0.9384, 0.3682, 0.5732], ["O", 0.753, 0.56, 0.8156], ["O", 0.9038, 0.4874, 0.7425], ["O", 0.2395, 0.0554, 0.6127], ["Sc", 0.9136, 0.3948, 0.659], ["O", 0.1019, 0.1439, 0.3474], ["N", 0.2751, 0.4565, 0.3598], ["O", 0.4345, 0.3399, 0.8356], ["O", 0.2497, 0.4296, 0.471], ["Sc", 0.4374, 0.0063, 0.4722], ["O", 0.2332, 0.8533, 0.458], ["H", 0.4857, 0.9273, 0.2945], ["H", 0.1553, 0.8828, 0.2817], ["H", 0.323, 0.5707, 0.2102], ["H", 0.4053, 0.7761, 0.2723], ["H", 0.0211, 0.5709, 0.877], ["H", 0.5988, 0.314, 0.8954], ["H", 0.2438, 0.4182, 0.897], ["H", 0.1335, 0.0209, 0.8629]]}, "definitions": "The barrier for holes is the channel's valence edge less the insulator's, and that for electrons is the insulator's conduction edge less the channel's. By our own rule, the glass's valence edge passes over one filled level for every 20 anions, which in oxides usually puts it 0.2 to 0.7 eV under the highest, and with nitrogen can put it further. Its conduction edge passes over up to as many empty levels that are spread over fewer than ten atoms.", "run_times": ["r²SCAN and HSE06 on the channel in our DFT code, 2 runs (3 to 12 atoms): 24 to 45 s each on 16 vCPUs (AMD EPYC, Intel Xeon).", "melt, quench and vibrations of the glass with PET-MAD, 6 runs (106 atoms): 2,029 to 2,406 s each on 4 vCPUs (AMD EPYC).", "r²SCAN relaxation of the glass in our DFT code, 6 runs (106 atoms): 216 to 1,196 s each on 16 vCPUs (AMD EPYC, Intel Xeon).", "levels of the glass in our DFT code, once with HSE06 and twice with dielectric-dependent PBE0, 6 runs (106 atoms): 260 to 444 s each on 16 vCPUs (AMD EPYC).", "melt and quench of the film with PET-MAD, 16 runs (139 atoms): 805 to 3,148 s each on 4 vCPUs (AMD EPYC, Intel Xeon).", "relaxation of the sheet on the film with PET-MAD and D3, 16 runs (175 atoms): 411 to 931 s each on 4 vCPUs (AMD EPYC).", "r²SCAN+rVV10 relaxation of the stack in our DFT code, 16 runs (175 atoms): 119 to 485 s each on 16 vCPUs (AMD EPYC, Intel Xeon)."]}